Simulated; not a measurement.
{"material": "amorphous SiO₂/largely crystalline HfO₂ with an oxide layer of 50% C and 50% Sr", "family": "dipole layers between amorphous silica and largely crystalline hafnia", "design": {"dopant": "C", "codopant": "Sr", "share": 50}, "added_cations_1e14_per_cm2": {"C": 3.63, "Sr": 3.63}, "method": "Learned potentials made this structure. NEP89 quenched the two films, and PET-MAD relaxed them, and then, with every mass set to 25 u, melted the middle of the stack at 5000 K, held it at 3200 K for 4.5 ps, cooled it to 1400 K in 9 ps and then to 100 K, and relaxed it. r²SCAN at 500 eV (PAW, Γ point, dipole correction) then relaxed it for up to 12 steps, towards 0.12 eV/Å. Atoms tagged 0 stayed where the potentials put them, and those tagged 2 moved as one body. The undoped stacks' and crystalline oxides' values were calculated beforehand in the DFT code, with the same PAW files. A threshold shift is the vacuum step of a blank, which is the same stack with a layer of HfO₂, less this stack's. In trials with C alone, no chain of bonds joined the silica to the hafnia in 12 of 16 cells. The shift of such a cell is that of two separate faces with the oxide between them, and not of a bonded gate stack. About half of the carbon was free CO₂.", "check_against_measurements": "This method missed its check: for six elements, differences between mean shifts were 0.32 V off, where 0.25 was allowed and predicting no change gives 0.44. That supports a large change's direction, and not its size. The other quantities are unchecked. No measured shift was compared for C. Measured with Sr alone, in other stacks: the most negative of five caps of unknown dose (Kirsch et al., Applied Physics Letters, 2008), whose shifts were 0.25 to 0.6 V in size (Sivasubramani et al., VLSI Symposium 2007).", "limits": "There is no silicon channel, gate metal or fixed charge, and the layer was put at the interface by hand. The potentials have no explicit long-range electrostatics. PET-MAD's energies favour large dipoles more than r²SCAN's do, so it probably exaggerates differences between layers. The slab's free faces can set its gap. The melt's height is fixed by an assumed volume for each oxide, which the added thickness mostly repeats.", "note": "This is one small glass. Its step scatters from glass to glass by 0.6 to 1.2 V, depending on the layer, so only the mean of many is a prediction. A state's shares are as the DFT code divides it among the atoms, and another division would give other shares.", "zero_of_the_shifts": "The blank only adds HfO₂ to HfO₂, which should shift nothing, yet its vacuum step lies 0.26 ± 0.05 V from that of the stack with no layer, for an unknown cause. So the zero of these shifts is unsure by about that much, and those from the blank were mostly more negative than the measured ones.", "threshold_shift_of_all_cells_V": {"mean": -0.908, "standard_error": 0.102, "cells": 125, "mean_from_the_stack_with_no_layer": -0.639}, "r2SCAN": {"vacuum_step_hafnia_less_silica_eV": -1.321, "slab_gap_eV": 3.793, "highest_filled_state_shares": {"O": 0.95, "Si": 0.0, "Hf": 0.01, "C": 0.02, "Sr": 0.02}, "lowest_empty_state_shares": {"O": 0.4, "Si": 0.0, "Hf": 0.6, "C": 0.0, "Sr": 0.0}, "threshold_shift_V": 0.032, "largest_force_left_eV_per_angstrom": 0.216, "dopants": {"C": {"effective_coordination_number": 2.88, "oxygen_bond_angstrom": 1.284, "share_of_its_oxygens_on_Si": 0.0, "share_of_its_oxygens_on_Hf": 0.5}, "Sr": {"effective_coordination_number": 5.1, "oxygen_bond_angstrom": 2.546, "share_of_its_oxygens_on_Si": 0.2, "share_of_its_oxygens_on_Hf": 0.5}}, "Si_O_Si_bridges": 47, "oxygens_on_one_Si": 2, "O_O_bonds": 0}, "structure_from_the_learned_potentials": {"cell_angstrom": [10.5, 10.5, 30.0], "elements": "O O O Si O Si Si Si Si O O O Si O O Si O O Si O Si O O Si O Si O Si O Si O O O O O Si O O Si O Si O O O O O O Si O O O O O O O Si O Si Si Si Si O Si O O O O O Si O O O O Hf O Hf Hf O O O O O O O O O Hf Hf O O O Hf O Hf O O O O Hf O Hf O O O Hf O Hf Hf O O O O Hf Hf Hf O Hf Hf O Hf O O O Hf Hf Hf O O O Hf O Hf O O O O O O O O Hf O O O O C Sr O O O O Sr Sr O C O Sr O C O O O C O", "tags": "10100111100101111100001100001000111111010101001000010001111010110101010022122122122221112121112222212211211121221221111211112212122111212111122211111111111111111111", "positions_angstrom": [[1.321, 7.381, 12.225], [8.64, 5.703, 7.714], [1.884, 9.664, 9.242], [5.654, 4.928, 6.904], [6.681, 10.021, 9.014], [5.489, 0.537, 9.009], [0.521, 3.884, 12.014], [2.31, 6.171, 11.983], [1.604, 4.839, 9.448], [6.353, 4.644, 8.351], [8.553, 8.902, 7.596], [0.101, 0.005, 12.074], [1.719, 0.686, 8.695], [7.912, 0.793, 11.855], [7.769, 6.022, 11.986], [9.075, 10.164, 11.583], [4.3, 9.961, 8.724], [2.752, 0.657, 12.544], [2.967, 1.622, 6.126], [2.766, 3.223, 5.815], [8.082, 9.222, 9.093], [2.188, 3.916, 8.184], [7.824, 7.802, 9.891], [1.365, 1.048, 11.777], [8.873, 7.211, 5.567], [7.969, 4.474, 8.561], [9.904, 9.843, 5.555], [2.728, 4.519, 6.769], [9.474, 4.153, 12.461], [0.227, 0.651, 6.096], [0.451, 7.987, 6.936], [4.494, 1.259, 5.633], [6.981, 3.268, 11.952], [9.169, 10.038, 9.962], [8.37, 4.404, 10.079], [3.22, 8.788, 9.132], [1.564, 1.402, 10.171], [3.792, 8.249, 10.536], [8.563, 2.838, 6.173], [4.318, 0.575, 14.94], [8.208, 5.837, 6.143], [5.672, 1.426, 10.36], [2.876, 1.287, 7.72], [5.431, 1.235, 12.82], [8.455, 3.114, 7.787], [5.592, 3.574, 6.039], [0.87, 2.4, 12.497], [9.53, 8.482, 6.382], [0.432, 0.506, 7.712], [6.58, 5.996, 6.096], [1.726, 0.815, 5.434], [4.31, 9.219, 13.055], [4.114, 5.325, 7.03], [0.811, 6.047, 8.723], [7.326, 1.817, 5.758], [7.587, 7.568, 11.486], [6.065, 7.908, 11.836], [4.164, 0.325, 13.361], [4.468, 7.992, 11.991], [1.43, 6.865, 7.471], [6.533, 1.684, 11.73], [1.761, 5.754, 6.32], [8.093, 4.45, 11.662], [0.6, 3.991, 10.39], [8.563, 4.352, 5.487], [3.806, 6.617, 12.541], [5.712, 1.647, 7.871], [2.648, 5.546, 10.471], [5.797, 2.002, 6.3], [8.591, 8.696, 12.203], [2.737, 7.598, 8.101], [9.898, 2.016, 5.792], [8.117, 3.048, 22.753], [9.591, 10.048, 24.137], [9.044, 10.071, 18.862], [9.593, 3.048, 24.137], [1.754, 8.297, 23.034], [6.746, 8.34, 20.905], [0.387, 4.796, 24.505], [2.867, 6.547, 22.75], [6.574, 3.131, 18.889], [5.588, 6.549, 22.556], [8.446, 1.299, 24.566], [3.194, 4.798, 24.564], [8.115, 6.551, 22.754], [4.148, 4.744, 20.624], [5.273, 3.033, 20.375], [2.591, 8.134, 19.126], [0.386, 8.298, 24.508], [6.606, 6.565, 19.046], [5.586, 10.048, 22.556], [5.472, 10.016, 20.471], [9.368, 4.8, 20.706], [0.038, 6.556, 20.465], [0.34, 3.047, 22.549], [5.635, 1.297, 24.513], [2.869, 3.048, 22.749], [8.446, 8.3, 24.566], [4.34, 3.046, 24.14], [4.175, 1.087, 20.309], [7.004, 1.299, 23.041], [3.193, 1.298, 24.563], [4.18, 8.451, 20.363], [1.484, 8.2, 20.884], [7.005, 4.799, 23.04], [7.829, 7.718, 16.972], [5.232, 6.521, 20.424], [0.003, 10.075, 20.422], [0.338, 10.046, 22.55], [3.831, 6.473, 18.855], [0.338, 6.548, 22.551], [8.447, 4.8, 24.565], [7.974, 8.264, 19.185], [7.002, 8.299, 23.043], [1.756, 4.796, 23.034], [1.43, 1.358, 20.913], [2.66, 4.794, 19.138], [2.512, 1.416, 19.183], [9.093, 3.154, 18.762], [4.338, 10.047, 24.14], [9.443, 8.346, 20.68], [6.66, 4.774, 20.894], [1.448, 4.8, 20.841], [7.891, 4.879, 19.214], [1.755, 1.298, 23.034], [9.591, 6.548, 24.137], [9.165, 2.15, 15.826], [5.635, 4.797, 24.51], [1.33, 6.529, 18.87], [4.338, 6.546, 24.14], [5.59, 3.047, 22.556], [7.95, 1.393, 19.048], [2.876, 0.786, 17.207], [3.836, 3.041, 18.789], [3.193, 8.298, 24.562], [9.134, 6.569, 18.999], [0.386, 1.299, 24.505], [6.726, 1.285, 20.787], [1.276, 3.038, 18.9], [9.413, 1.351, 20.565], [10.467, 3.096, 20.449], [2.866, 10.048, 22.75], [8.115, 10.049, 22.753], [5.634, 8.298, 24.515], [8.054, 5.431, 17.023], [8.417, 6.612, 16.57], [10.268, 4.18, 16.517], [7.413, 1.323, 16.98], [1.545, 10.026, 19.079], [3.392, 9.115, 17.389], [9.371, 6.651, 15.742], [4.368, 2.687, 16.292], [0.676, 7.955, 14.38], [2.321, 4.461, 17.004], [8.274, 1.269, 15.912], [1.8, 6.027, 15.512], [6.144, 9.705, 16.225], [1.814, 9.752, 15.934], [2.656, 5.181, 15.894], [1.602, 4.856, 12.725], [6.473, 9.892, 18.754], [8.065, 0.318, 15.115], [2.652, 10.036, 16.783], [3.731, 4.862, 15.337]]}, "structure_after_r2SCAN": {"cell_angstrom": [10.5, 10.5, 30.0], "elements": "O O O Si O Si Si Si Si O O O Si O O Si O O Si O Si O O Si O Si O Si O Si O O O O O Si O O Si O Si O O O O O O Si O O O O O O O Si O Si Si Si Si O Si O O O O O Si O O O O Hf O Hf Hf O O O O O O O O O Hf Hf O O O Hf O Hf O O O O Hf O Hf O O O Hf O Hf Hf O O O O Hf Hf Hf O Hf Hf O Hf O O O Hf Hf Hf O O O Hf O Hf O O O O O O O O Hf O O O O C Sr O O O O Sr Sr O C O Sr O C O O O C O", "tags": "10100111100101111100001100001000111111010101001000010001111010110101010022122122122221112121112222212211211121221221111211112212122111212111122211111111111111111111", "positions_angstrom": [[1.139, 7.294, 12.004], [8.64, 5.703, 7.714], [1.924, 9.694, 9.292], [5.654, 4.928, 6.904], [6.681, 10.021, 9.014], [5.481, 0.527, 8.992], [0.512, 3.867, 11.996], [2.231, 6.164, 11.931], [1.6, 4.832, 9.44], [6.353, 4.644, 8.351], [8.553, 8.902, 7.596], [-0.014, 0.037, 12.057], [1.719, 0.686, 8.695], [7.789, 0.761, 11.85], [7.816, 6.01, 11.966], [8.977, 10.177, 11.581], [4.314, 9.939, 8.662], [2.698, 0.561, 12.176], [2.967, 1.622, 6.126], [2.766, 3.223, 5.815], [8.082, 9.222, 9.093], [2.188, 3.916, 8.184], [7.78, 7.797, 9.873], [1.242, 1.037, 11.667], [8.873, 7.211, 5.567], [7.969, 4.474, 8.561], [9.904, 9.843, 5.555], [2.728, 4.519, 6.769], [9.456, 4.111, 12.478], [0.227, 0.651, 6.096], [0.451, 7.987, 6.936], [4.494, 1.259, 5.633], [6.948, 3.26, 11.95], [9.137, 10.042, 9.973], [8.362, 4.37, 10.08], [3.233, 8.791, 9.103], [1.378, 1.454, 10.086], [3.819, 8.228, 10.487], [8.563, 2.838, 6.173], [3.753, 0.556, 14.713], [8.208, 5.837, 6.143], [5.605, 1.404, 10.359], [2.876, 1.287, 7.72], [5.293, 1.293, 12.817], [8.455, 3.114, 7.787], [5.592, 3.574, 6.039], [0.87, 2.379, 12.477], [9.53, 8.482, 6.382], [0.432, 0.506, 7.712], [6.58, 5.996, 6.096], [1.726, 0.815, 5.434], [4.329, 9.248, 12.972], [4.114, 5.325, 7.03], [0.811, 6.047, 8.723], [7.326, 1.817, 5.758], [7.542, 7.534, 11.452], [6.02, 7.785, 11.856], [3.975, 0.353, 13.162], [4.425, 7.973, 11.953], [1.43, 6.865, 7.471], [6.438, 1.687, 11.738], [1.761, 5.754, 6.32], [8.082, 4.419, 11.656], [0.568, 4.007, 10.378], [8.563, 4.352, 5.487], [3.681, 6.674, 12.557], [5.712, 1.647, 7.871], [2.669, 5.503, 10.457], [5.797, 2.002, 6.3], [8.531, 8.674, 12.182], [2.737, 7.598, 8.101], [9.898, 2.016, 5.792], [6.707, 2.632, 22.112], [8.181, 9.631, 23.496], [7.741, 9.612, 18.23], [8.183, 2.631, 23.496], [0.344, 7.881, 22.393], [5.358, 7.914, 20.261], [-1.023, 4.379, 23.864], [1.457, 6.131, 22.109], [5.171, 2.689, 18.174], [4.178, 6.133, 21.915], [7.036, 0.882, 23.925], [1.785, 4.381, 23.923], [6.705, 6.134, 22.113], [2.795, 4.364, 20.027], [3.922, 2.63, 19.751], [1.238, 7.748, 18.467], [-1.024, 7.882, 23.867], [5.253, 6.137, 18.401], [4.177, 9.631, 21.915], [4.107, 9.621, 19.825], [7.998, 4.371, 20.08], [-1.32, 6.131, 19.834], [-1.07, 2.63, 21.908], [4.225, 0.881, 23.872], [1.459, 2.631, 22.108], [7.036, 7.883, 23.925], [2.931, 2.63, 23.499], [2.803, 0.664, 19.668], [5.594, 0.882, 22.4], [1.784, 0.882, 23.922], [2.811, 8.069, 19.71], [0.103, 7.824, 20.233], [5.596, 4.382, 22.399], [6.64, 7.25, 16.364], [3.871, 6.139, 19.773], [-1.33, 9.639, 19.77], [-1.072, 9.63, 21.91], [2.469, 6.081, 18.248], [-1.072, 6.132, 21.91], [7.037, 4.384, 23.924], [6.642, 7.828, 18.572], [5.592, 7.883, 22.402], [0.346, 4.38, 22.393], [0.056, 0.948, 20.258], [1.314, 4.406, 18.552], [1.164, 1.028, 18.526], [7.729, 2.72, 18.165], [2.928, 9.631, 23.5], [8.07, 7.914, 20.064], [5.296, 4.321, 20.236], [0.062, 4.374, 20.226], [6.55, 4.445, 18.573], [0.345, 0.882, 22.392], [8.181, 6.132, 23.496], [8.176, 1.678, 15.212], [4.225, 4.381, 23.869], [-0.03, 6.125, 18.253], [2.928, 6.13, 23.499], [4.18, 2.63, 21.914], [6.625, 0.919, 18.423], [1.751, 0.431, 16.642], [2.472, 2.663, 18.244], [1.783, 7.881, 23.921], [7.78, 6.128, 18.394], [-1.024, 0.882, 23.864], [5.345, 0.892, 20.166], [-0.09, 2.655, 18.226], [8.048, 0.906, 19.931], [9.1, 2.668, 19.801], [1.456, 9.632, 22.109], [6.705, 9.632, 22.112], [4.224, 7.881, 23.874], [6.803, 4.965, 16.401], [7.234, 6.142, 15.986], [9.105, 3.734, 15.991], [6.41, 0.885, 16.358], [0.188, 9.636, 18.398], [2.107, 8.733, 16.809], [8.243, 6.165, 15.229], [3.591, 2.582, 16.013], [-0.197, 7.659, 13.926], [1.125, 4.168, 16.422], [7.356, 0.739, 15.382], [1.002, 6.042, 15.216], [5.178, 9.215, 15.604], [0.885, 9.537, 15.128], [1.731, 5.089, 15.603], [1.592, 4.831, 12.691], [5.188, 9.531, 18.139], [7.294, -0.331, 14.73], [1.55, 9.727, 16.143], [2.934, 4.875, 15.32]]}, "run_times": ["melt and quench of 2 cells with the learned potential PET-MAD, 64 runs (164 atoms): 3,120 to 6,365 s each on 4 vCPUs (AMD EPYC, Intel Xeon).", "r²SCAN relaxation, 126 runs (164 atoms): 110 to 1,113 s each on 16 vCPUs (AMD EPYC, Intel Xeon).", "HSE06 single point, 4 runs (164 atoms): 417 to 576 s each on 16 vCPUs (AMD EPYC)."]}